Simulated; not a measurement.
{"formula": "Ba2V1.5As0.5O7", "space_group": "P-1", "property": "random alloy", "of": {"alloy": "Ba2(V1-xAsx)2O7", "x": 0.25}, "method": {"name": "r²SCAN on a special quasirandom cell of 88 atoms, at 0 K and without the entropy of mixing; the gap is HSE06's without spin–orbit coupling, self-consistent on one k-point, plus what a dense mesh adds in the end members, and with degenerate band edges averaged", "program": "The DFT code, and icet 4.0 for the arrangement"}, "notes": ["In our tests two codes' mixing energies differed by up to 1.3 meV per atom, which here would be 0.04 eV in the interaction parameter.", "The cell holds only 4 As atoms, so it is a rough stand-in for a random alloy.", "The distances are means over each shared site's 4 nearest atoms.", "As could take 4 kinds of site, and which it prefers wasn't sought.", "The formation energy is relative to bcc Ba, bcc V, black As (not its usual form) and O₂ molecules.", "Coordinates of k are in the reciprocal axes of the conventional cell."], "caution": "Some of these results are doubtful; see the notes after them.", "structure": {"cell": {"a": 7.359, "b": 7.361, "c": 13.54, "alpha": 81.22, "beta": 87.44, "gamma": 89.65}, "sites": [["Ba", "2i", 0.0856, 0.3317, 0.1574], ["Ba", "2i", 0.2305, 0.7393, 0.3455], ["Ba", "2i", 0.3307, 0.2845, 0.8587], ["Ba", "2i", 0.3585, 0.8717, 0.6409], [{"V": 0.75, "As": 0.25}, "2i", 0.1572, 0.8087, 0.0846], [{"V": 0.75, "As": 0.25}, "2i", 0.1741, 0.1972, 0.4127], [{"V": 0.75, "As": 0.25}, "2i", 0.2306, 0.401, 0.6038], [{"V": 0.75, "As": 0.25}, "2i", 0.4319, 0.8021, 0.8937], ["O", "2i", 0.0043, 0.322, 0.9549], ["O", "2i", 0.0072, 0.1222, 0.3491], ["O", "2i", 0.0597, 0.9557, 0.1525], ["O", "2i", 0.0939, 0.2853, 0.5244], ["O", "2i", 0.0912, 0.4374, 0.7011], ["O", "2i", 0.2918, 0.6636, 0.1575], ["O", "2i", 0.2963, 0.3547, 0.3362], ["O", "2i", 0.2968, 0.9194, 0.9789], ["O", "2i", 0.298, 0.6664, 0.8368], ["O", "2i", 0.3143, 0.018, 0.4473], ["O", "2i", 0.3099, 0.5972, 0.5391], ["O", "2i", 0.3968, 0.26, 0.6518], ["O", "2i", 0.3981, 0.3137, 0.0484], ["O", "2i", 0.4877, 0.0301, 0.1952]], "relaxed_in": "r²SCAN", "starting_structure": "one between the relaxed Ba2V2O7 and Ba2As2O7, both begun in the structure of Ba2V2O7, which is a calculated one from the Materials Project"}, "values": {"band_gap_eV": 5.18, "band_gap_with_spin_orbit_eV": 5.18, "gap_type": null, "bowing_at_this_x_eV": null, "end_members_gaps_in_this_structure_eV": {"Ba2V2O7": 5.15, "Ba2As2O7": 5.59}, "mixing_energy_meV_per_atom": -1.3, "interaction_parameter_eV_per_shared_site": -0.039, "formation_energy_eV_per_atom": -2.858, "density_g_per_cm3": 4.59, "volume_Å3_per_atom": 16.46, "volume_above_vegards_law_percent": 0.0, "mean_nearest_neighbour_distances_Å": {"V–O": 1.72, "As–O": 1.7}}, "ground_state": {"method": "r²SCAN", "program": "dft", "energy_above_hull_meV_per_atom": 0}, "notes_on_the_results": {"notes": ["The conduction bottom has only 51% of its weight at zone-boundary point k = (0.5, 0, 0.5), unlike an end member's, so the gap counts as neither direct nor indirect. It may be narrower in a larger cell.", "The bowing has no value, since a band edge is unlike the end members'. Taken as they stand, the gaps would give 1.72 eV.", "That figure is of the gap from zone-boundary point k = (0.5, 0.5, 0.5) to zone-boundary point k = (0.5, 0, 0.5), which is 5.15 eV in Ba2V2O7 and 6.55 in Ba2As2O7.", "The structure is the supercell's average, in Ba2V2O7's symmetry, and the atoms lie up to 0.09 Å from its sites. A learned potential took the relaxation's first steps, and DFT finished it."], "on_the_method": {"known_error": "In our tests on 35 oxides of early transition metals to which it gave over 4 eV, HSE06's gap was always wider than the measured one, mostly an edge of absorption, by 1.0 eV on average."}}, "run_times": {"this_property": ["The learned potential PET-OMat, first guess at the structure, which DFT may not use (44 atoms): 13 s on 4 vCPUs (AMD EPYC).", "r²SCAN single point, 2 runs (44 atoms): 14 s (18 k-points, spin-polarised) and 22 s (60 k-points) on 16 vCPUs (AMD EPYC).", "r²SCAN relaxation (44 atoms, 18 k-points, 8 steps): 21 s on 16 vCPUs (AMD EPYC).", "r²SCAN single point with band energies, 3 runs (44 atoms, 18 k-points): from 16 s (bands at 15 k-points) to 51 s (bands at 96 k-points) on 16 vCPUs (AMD EPYC), summing to 1.8 min.", "The learned potential PET-MAD, first guess at the structure, which DFT may not use (44 atoms): 14 s on 4 vCPUs (Intel Xeon).", "r²SCAN single point, 5 runs (44 atoms): from 7 s (16 k-points) to 44 s (60 k-points) on 16 vCPUs (Intel Xeon), summing to 1.8 min.", "r²SCAN relaxation, 4 runs: from 16 s (44 atoms, 12 k-points, 2 steps) to 82 s (88 atoms, 2×2×2 k-mesh, 6 steps) on 16 vCPUs (Intel Xeon), summing to 2.4 min.", "r²SCAN single point with band energies, 3 runs: from 29 s (88 atoms, 1 k-point, bands at 5 k-points) to 51 s (44 atoms, 18 k-points, bands at 95 k-points) on 16 vCPUs (Intel Xeon), summing to 1.9 min.", "r²SCAN single point with band energies, 2 runs (44 atoms, 2 k-points, bands at 5 k-points): 11 to 29 s each on 4 vCPUs (Intel Xeon).", "The learned potential PET-MAD, relaxations of the shaken end members, with the choice of their supercell (88 atoms): 38 s on 4 vCPUs (Intel Xeon).", "HSE06 single point with band energies, 2 runs (44 atoms, 8 k-points, bands at 5 k-points): 60 to 65 s each on 32 vCPUs (Intel Xeon).", "HSE06 single point with band energies, 2 runs (44 atoms, 2 k-points, bands at 5 k-points): 2.9 to 3.2 min each on 16 vCPUs (Intel Xeon).", "icet and the learned potential PET-MAD, search for a special quasirandom structure, and its relaxation to start DFT from (88 atoms): 39 s on 4 vCPUs (Intel Xeon).", "r²SCAN+SOC single point with band energies, 2 runs (44 atoms, 2 k-points, bands at 5 k-points): 25 to 35 s each on 16 vCPUs (Intel Xeon).", "HSE06 single point with unfolded bands (88 atoms, 1 k-point, bands at 5 k-points): 28 min on 16 vCPUs (Intel Xeon).", "Together these used 13 vCPU-hours.", "Its runs, timed or not, include those on its pure end members."]}}